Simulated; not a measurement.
{"formula": "SiC", "space_group": "R3m", "property": "point defect", "of": {"defect": "Si vacancy", "site_is_one_of": [["Si", "3a", 0, 0, 0], ["Si", "3a", 0, 0, 0.0392], ["Si", "3a", 0, 0, 0.0784], ["Si", "3a", 0, 0, 0.1177], ["Si", "3a", 0, 0, 0.1569], ["Si", "3a", 0, 0, 0.1961], ["Si", "3a", 0, 0, 0.2353], ["Si", "3a", 0, 0, 0.2745], ["Si", "3a", 0, 0, 0.3138], ["Si", "3a", 0, 0, 0.3922], ["Si", "3a", 0, 0, 0.4706], ["Si", "3a", 0, 0, 0.549], ["Si", "3a", 0, 0, 0.6275], ["Si", "3a", 0, 0, 0.6863], ["Si", "3a", 0, 0, 0.7647], ["Si", "3a", 0, 0, 0.8432], ["Si", "3a", 0, 0, 0.9216]]}, "method": {"name": "r²SCAN supercell at one k-point, searched from several starting structures in PBEsol, corrected for its size, and set against HSE06's band edges", "program": "VASP 6.6.1, with our DFT code for the band edges and the permittivity, and pydefect 0.10.1 for the correction"}, "notes": ["The remaining notes are on the crystal's structure and ground state.", "The gap in r²SCAN is typically 20 to 30% too narrow, by our tests."], "caution": "Some of these results are doubtful; see the notes after them.", "values": {"stable_charges": null, "transition_levels": null, "formation_energy_with_fermi_level_at_valence_band_top_eV": null, "formation_energy_with_fermi_level_in_mid_gap_eV": null}, "structure": {"cell": {"a": 3.078, "c": 128.457}, "sites": [["Si", "3a", 0, 0, 0], ["Si", "3a", 0, 0, 0.0392], ["Si", "3a", 0, 0, 0.0784], ["Si", "3a", 0, 0, 0.1177], ["Si", "3a", 0, 0, 0.1569], ["Si", "3a", 0, 0, 0.1961], ["Si", "3a", 0, 0, 0.2353], ["Si", "3a", 0, 0, 0.2745], ["Si", "3a", 0, 0, 0.3138], ["Si", "3a", 0, 0, 0.3922], ["Si", "3a", 0, 0, 0.4706], ["Si", "3a", 0, 0, 0.549], ["Si", "3a", 0, 0, 0.6275], ["Si", "3a", 0, 0, 0.6863], ["Si", "3a", 0, 0, 0.7647], ["Si", "3a", 0, 0, 0.8432], ["Si", "3a", 0, 0, 0.9216], ["C", "3a", 0, 0, 0.0147], ["C", "3a", 0, 0, 0.0539], ["C", "3a", 0, 0, 0.0931], ["C", "3a", 0, 0, 0.1324], ["C", "3a", 0, 0, 0.1716], ["C", "3a", 0, 0, 0.2108], ["C", "3a", 0, 0, 0.25], ["C", "3a", 0, 0, 0.2892], ["C", "3a", 0, 0, 0.3285], ["C", "3a", 0, 0, 0.4069], ["C", "3a", 0, 0, 0.4854], ["C", "3a", 0, 0, 0.5638], ["C", "3a", 0, 0, 0.6422], ["C", "3a", 0, 0, 0.701], ["C", "3a", 0, 0, 0.7795], ["C", "3a", 0, 0, 0.8579], ["C", "3a", 0, 0, 0.9363]], "relaxed_in": "r²SCAN", "starting_structure": "a measured one from the Crystallography Open Database"}, "ground_state": {"method": "r²SCAN", "program": "our DFT code", "energy_above_hull_meV_per_atom": 0, "magnetic_order": "none"}, "notes_on_the_results": {"notes": ["Charges from +2 to −4 were calculated, in a supercell of 544 atoms whose images lie 12.3 Å apart. There, at one mean-value k-point, away from Γ, VASP relaxed 42 defect structures with PBEsol, and then, with r²SCAN, the best at each charge that the defect held. A relaxation stops, often at its first step in the second functional, once it is predicted to gain under 4 meV more in the first or 8 meV in the second, and that gain is counted. One that runs out of steps may have up to 50 meV left. The size correction (after Kumagai and Oba) uses a static permittivity of 9.8 to 10.3 by axis. Of the 17 sites that Si has, only three were calculated.", "The band edges are HSE06's, by our DFT code, 2.9 eV apart. Aligned by the mean electrostatic potential, HSE06's valence-band top lies 0.49 eV below r²SCAN's, and its conduction-band bottom 0.03 eV above r²SCAN's, whose gap is 2.42 eV with the supercell's settings. Unless it is said below, a deep level stays put while those edges move, so its depth changes by that edge's shift.", "The defect's levels aren't settled, since at a charge of +2, −2, −3 and −4 a run didn't finish or didn't settle.", "The study goes on without counting those runs of the defect, so none of the numbers below is settled. That leaves no calculated state at a charge of −3 and −4, though one there may be stable. It may lie far lower, so any formation energy below may be far too high, and any charge beyond those that were calculated is a guess. As the Fermi level rises through the gap, the defect's charge goes from +2 to +1, then −1, then −2. (+2/+1) lies 1.35 eV above the valence-band top and 1.58 eV below the conduction-band bottom. (+1/−1) lies 1.81 eV above the valence-band top and 1.12 eV below the conduction-band bottom. It takes more than one electron at once (negative U), and there the charge 0 lies 0.42 eV higher. (−1/−2) lies 2.57 eV above the valence-band top and 0.37 eV below the conduction-band bottom.", "At a charge of −2, with two unpaired electrons and 72% of the atoms' spin on three C, its 4 nearest C (at first 1.89 Å away) move about 0.15 Å outwards. At a charge of −1, with three unpaired electrons and 74% of the atoms' spin on four C, its 4 nearest C (at first 1.89 Å away) move about 0.15 Å outwards. At a charge of +1, with one unpaired electron and 65% of the atoms' spin on one C, one C atom nearby moves 2.4 Å, into the empty site, and then has 3 C at 1.58 Å. At a charge of +2, one C atom nearby moves 2.4 Å, into the empty site, and then has 3 C at 1.53 Å.", "Formation energy, not settled: 6.12 eV with the Fermi level in mid-gap (3.30 eV at the valence-band top and 4.98 eV at the conduction-band bottom), under the conditions of growth that favour the defect most, with a chemical potential, counted from the element at 0 K, of −0.60 eV for Si, in equilibrium with elemental C. Under the conditions that favour it least, it costs 0.60 eV more.", "At a charge of 0 the defect can capture an electron from the conduction-band bottom, which frees 1.54 eV. Its luminescence isn't settled, since its levels aren't, so these numbers are only for information. The atoms then move, by 0.8 amu^½ Å in mass-weighted distance, and give 0.26 eV to phonons, so the emission peaks at 1.28 eV. By the forces that set off that motion, the phonons' mean energy is 92 meV, and so the Huang–Rhys factor is 2.8. That makes the band 0.36 eV wide at half its height in the cold, and 0.37 eV at 300 K. The two states' parabolas cross 1.6 eV up, which is the classical barrier to capture without light. Any error in HSE06's gap passes into these energies. This capture is at the level (0/−1), 1.39 eV above the valence-band top and 1.54 eV below the conduction-band bottom. That isn't among the levels above, since the state at a charge of 0 misses being stable by 0.42 eV where it comes nearest. In that state, with two unpaired electrons and 73% of the atoms' spin on four C, its 4 nearest C (at first 1.89 Å away) move about 0.2 Å outwards.", "At a charge of +2, 0, −2, −3 and −4 at least one starting structure didn't settle, or rearranged the whole cell, and is left out. It didn't settle on every site, so a lower one may have been missed. At a charge of −2 or above, the vacancy's holes can bond the anions around it in many ways. So further starting structures brought those anions together, or moved one towards the empty site. The most promising new structures, if any, were also relaxed in r²SCAN, and count where it finds them clearly lower. A still lower one isn't ruled out.", "Each charge's spin was chosen at a k-point that splits degenerate levels, and in PBEsol unless another came close there, so a higher one may be the true one. At a charge of +1 and +2 it has in effect become C on Si's site beside a vacancy of C. No barrier to that change was calculated, so a plain vacancy may persist, with other levels. Only the nearest neighbours are listed, so longer bonds may be left out."], "on_the_method": {"known_error": "This sort of defect wasn't checked systematically, but donors' levels deeper than 0.1 eV were 0.4 eV from measured ones on average, and anion vacancies' 0.6 eV; formation energies were 0.5 eV off for Schottky and Frenkel pairs, nearly all in halides, and a like calculation of neutral oxygen vacancies was 0.8 eV off."}}, "run_times": {"this_property": ["Our DFT code, r²SCAN single point (34 atoms, 64 k-points): 21 s on 4 vCPUs (Intel Xeon Platinum 8488C).", "Our DFT code, HSE06 single point with band energies (34 atoms, 64 k-points, bands at 1 k-point): 2.5 min on 16 vCPUs (AMD EPYC).", "Our DFT code, r²SCAN single point with band energies (34 atoms, 100 k-points, bands at 4 k-points): 36 s on 4 vCPUs (Intel Xeon Platinum 8175M).", "Our DFT code, r²SCAN DFPT Γ-point phonons, permittivity and Born charges with their ground state (34 atoms, 64 k-points, further k-points of its own for the field's response): 3.0 min on 16 vCPUs (AMD EPYC).", "pydefect, finite-size charge corrections, 29 runs: 6 to 15 s each on 4 vCPUs, summing to 4.8 min.", "Its runs, timed or not, include those on the perfect crystal, and any on an element, but not those behind its hull of competing phases."]}}